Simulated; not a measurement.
{"material": "Zr₂Ni on SiGe(001)", "family": "metallic compounds on silicon and germanium", "design": {"semiconductor": "SiGe", "face": "(001)", "contact": "Zr2Ni"}, "name": "Zr₂Ni on SiGe(001)", "semiconductor": "SiGe", "semiconductor_face": "(001)", "contact": "Zr2Ni", "contact_structure": "relaxed from COD 1539772", "contact_space_group": "I4/mcm", "spin": "none, so any magnetic order is left out", "terminating_element": null, "segregated_element": null, "method": "Periodic cells of alternating semiconductor and contact, each with two interfaces and its own orientation of the contact, which takes the strain. The learned potential PET-MAD chose each cell's endings and arrangement. Our DFT code then relaxed all but the semiconductor's middle in r²SCAN (PAW, 480 eV). A barrier joins r²SCAN's Fermi level to the bulk's HSE06 band edges through the electrostatic potential in that middle, with spin–orbit coupling in the valence edge. It and the interface energy are means of the cell's two interfaces. The interface energy is against the bulk semiconductor and the strained contact, whose strain energy is the learned potential's, at the chemical potentials given, which are in the middle of any range that is left free, and against the pure element for any added atoms. That with no reservoir has each cell at the potentials that favour it least, of those that the two crystals allow. A relaxation has settled once its forces are under 0.12 eV/Å and the next step promises under 0.03 eV, or once they are under 0.35 eV/Å and two steps have gained under 0.03 eV.", "check_against_measurements": {"summary": "This method failed its comparison with measurements on such contacts. Against published barriers of 12 compound contacts on Si and Ge, half of them sputtered nitrides and most with one reading, it was 0.30 eV off (root mean square). The difference between two contacts was 0.36 eV off, which is worse than the 0.26 eV of predicting none, and had the right sign in only 7 of 18 pairs that differ by 0.2 eV or more. Three of the nitrides, including the worst miss, had an amorphous layer at the interface, which the calculation lacks, but it fails without them too. SiGe and interface energies are unchecked. So these values are this method's, and aren't known to be a real contact's.", "properties": {}}, "notes": ["every interface is clean and at 0 K; the search lets the outer 3 to 4 Å of each crystal mix, which for a reactive metal can take up most or all of the contact, as that may be only 11 Å thick", "the search is short and can miss the lowest arrangement, and the barriers have no image lowering or band bending", "the k-mesh is shifted to leave out the zone's centre, so states at a band's very edge aren't sampled; a negative barrier means that the Fermi level lies in the band, and its size is rough", "VASP supplied the band edges' small steps from the k-mesh to the true extrema, and the spin–orbit shift", "SiGe is an ordered crystal, which stands for the alloy with equal parts"], "caution": "Some of these results are doubtful; see the notes after them.", "electron_barrier_eV": 0.46, "hole_barrier_eV": 0.57, "hse06_band_gap_eV": 1.03, "interface_energy_J_per_m2": -0.62, "interface_energy_with_no_reservoir_J_per_m2": -0.55, "values_are": "means over the cells", "cells_without_a_result": 0, "barrier_standard_error_eV": 0.08, "barrier_standard_error_is": "from the 0.14 eV by which such a contact's cells usually scatter", "chemical_potentials_against_the_elements_eV": {"Si": 0.01, "Ge": 0.01, "Zr": -0.23, "Ni": -0.48}, "cells": [{"contact_face": "(110)", "contact_strains_percent": [5.7, 1.0], "area_angstrom2": 76.9, "formula": "Ge46Ni20Si50Zr41", "electron_barrier_eV": 0.5, "hole_barrier_eV": 0.53, "interface_energy_J_per_m2": -0.8, "rough_electron_barriers_at_the_semiconductors_upper_and_lower_faces_from_the_field_in_its_middle_eV": [0.64, 0.36], "k_mesh": [6, 2, 1], "largest_force_eV_per_angstrom": 0.058, "relaxation_settled": true, "thickest_mixed_layer_angstrom": 4.2, "contact_atoms": 61, "contact_atoms_over_3.6_angstrom_from_the_semiconductors": 24, "structure_from_the_learned_potential": {"lattice_angstrom": [[3.921, 3.921, 0.0], [-11.762, 7.841, 0.0], [-4.169, 2.234, 40.635]], "species": ["Zr", "Zr", "Zr", "Ni", "Si", "Ni", "Ni", "Ni", "Ni", "Zr", "Zr", "Zr", "Si", "Si", "Ni", "Zr", "Zr", "Zr", "Si", "Si", "Zr", "Ni", "Ge", "Zr", "Ge", "Ge", "Ge", "Ge", "Si", "Si", "Si", "Si", "Si", "Ge", "Ge", "Ge", "Ge", "Ge", "Si", "Si", "Si", "Si", "Si", "Ge", "Ge", "Ge", "Ge", "Ge", "Si", "Si", "Si", "Si", "Si", "Ge", "Ge", "Ge", "Ge", "Ge", "Si", "Si", "Si", "Si", "Si", "Ge", "Ge", "Ge", "Ge", "Ge", "Si", "Si", "Si", "Si", "Si", "Ge", "Ge", "Ge", "Ge", "Ge", "Si", "Si", "Si", "Si", "Si", "Ge", "Ge", "Ge", "Ge", "Ge", "Si", "Si", "Si", "Si", "Si", "Ge", "Ge", "Ge", "Ge", "Ge", "Si", "Si", "Si", "Si", "Si", "Ge", "Ge", "Zr", "Ge", "Zr", "Si", "Ge", "Zr", "Ni", "Ge", "Ge", "Si", "Zr", "Zr", "Zr", "Si", "Si", "Si", "Zr", "Zr", "Zr", "Ni", "Ni", "Ni", "Ni", "Ni", "Ni", "Zr", "Zr", "Zr", "Zr", "Zr", "Zr", "Zr", "Zr", "Zr", "Zr", "Zr", "Zr", "Ni", "Ni", "Ni", "Ni", "Ni", "Ni", "Zr", "Zr", "Zr", "Zr", "Zr", "Zr", "Zr", "Zr", "Zr"], "cartesian_positions_angstrom": [[-1.185, 1.357, -15.739], [-7.734, 7.782, -15.727], [-2.507, 6.526, -15.685], [-8.357, 10.327, -15.048], [-5.028, 7.302, -14.996], [-10.246, 8.509, -14.983], [-1.834, 3.906, -14.865], [0.098, 5.849, -14.857], [-7.156, 5.039, -14.559], [-4.408, 4.463, -14.286], [0.839, 3.316, -14.276], [-5.73, 9.752, -13.746], [-0.138, 0.143, -13.502], [-6.794, 7.063, -13.303], [-4.332, 6.958, -12.871], [-8.803, 9.03, -12.703], [-1.674, 5.526, -12.66], [-2.016, 2.172, -12.643], [-3.952, 3.873, -11.713], [0.22, 3.722, -11.706], [-6.604, 4.853, -11.744], [-10.895, 7.407, -11.626], [-8.644, 6.64, -11.127], [-6.053, 8.012, -10.839], [-3.818, 6.195, -10.635], [0.099, 1.538, -10.492], [0.114, 5.73, -10.293], [-8.06, 9.886, -10.176], [-5.823, 5.859, -9.186], [-1.955, 5.892, -9.113], [-1.818, 1.878, -9.025], [-5.992, 9.979, -9.012], [1.791, 1.981, -8.87], [-5.855, 7.856, -7.712], [-5.831, 3.938, -7.691], [-1.958, 3.912, -7.702], [1.913, 3.938, -7.542], [-9.814, 7.885, -7.515], [-0.032, -0.008, -6.195], [-3.895, 7.849, -6.295], [-7.794, 7.84, -6.253], [-0.056, 3.939, -6.226], [-3.897, 3.916, -6.266], [0.0, 1.96, -4.852], [-7.841, 5.881, -4.852], [-7.841, 9.802, -4.852], [0.0, 5.881, -4.852], [-3.921, 5.881, -4.852], [-5.881, 9.802, -3.465], [-1.96, 5.881, -3.465], [-5.881, 5.881, -3.465], [1.96, 1.96, -3.465], [-1.96, 1.96, -3.465], [-9.802, 7.841, -2.079], [-5.881, 3.921, -2.079], [-5.881, 7.841, -2.079], [1.96, 3.921, -2.079], [-1.96, 3.921, -2.079], [-3.921, 7.841, -0.693], [0.0, 3.921, -0.693], [-3.921, 3.921, -0.693], [-7.841, 7.841, -0.693], [0.0, 0.0, -0.693], [-7.841, 5.881, 0.693], [0.0, 5.881, 0.693], [-3.921, 5.881, 0.693], [-7.841, 9.802, 0.693], [0.0, 1.96, 0.693], [-1.96, 5.881, 2.079], [1.96, 1.96, 2.079], [-1.96, 1.96, 2.079], [-5.881, 5.881, 2.079], [-5.881, 9.802, 2.079], [-5.881, 3.921, 3.465], [1.96, 3.921, 3.465], [-1.96, 3.921, 3.465], [-5.881, 7.841, 3.465], [-9.802, 7.841, 3.465], [0.0, 3.921, 4.852], [-7.841, 7.841, 4.852], [0.0, 0.0, 4.852], [-3.921, 3.921, 4.852], [-3.921, 7.841, 4.852], [0.003, 5.878, 6.187], [-7.771, 9.81, 6.237], [-0.022, 1.955, 6.286], [-3.914, 5.879, 6.277], [-7.896, 5.874, 6.225], [-9.728, 9.807, 7.581], [-5.965, 5.892, 7.594], [-1.873, 5.82, 7.63], [-2.062, 1.993, 7.669], [-5.859, 9.779, 7.734], [-1.949, 7.816, 8.909], [1.855, 3.903, 8.97], [-9.647, 7.887, 9.041], [-5.964, 7.78, 9.109], [-1.98, 3.92, 9.146], [-0.017, 0.573, 9.999], [-3.909, 7.094, 10.111], [-4.048, 4.647, 10.336], [0.157, 2.961, 10.439], [-7.791, 7.978, 10.741], [-8.027, 10.233, 11.539], [-0.317, 6.224, 11.648], [-1.855, 3.892, 12.114], [-3.424, 8.041, 12.194], [-10.299, 8.606, 12.191], [0.716, 3.292, 12.823], [-1.17, 1.366, 12.9], [-4.612, 4.833, 13.067], [-7.898, 8.044, 13.138], [-5.614, 7.434, 13.325], [-6.163, 10.018, 13.34], [-2.125, 6.34, 13.437], [3.016, 2.98, 14.268], [0.46, 5.539, 14.348], [-7.553, 5.68, 14.524], [-9.496, 8.011, 14.969], [-2.452, 4.364, 15.009], [-4.501, 6.458, 15.332], [-0.139, 2.282, 15.388], [-6.676, 8.737, 15.763], [-5.362, 3.637, 16.015], [-11.244, 7.545, 16.539], [-0.839, 4.834, 16.616], [-9.27, 9.538, 16.621], [-2.76, 2.864, 16.689], [-4.015, 8.127, 16.766], [-6.107, 6.125, 16.88], [1.816, 4.231, 17.227], [-8.657, 6.82, 17.429], [-3.339, 5.484, 17.679], [-6.438, 4.598, 19.062], [-1.185, 3.303, 18.904], [-7.764, 9.898, 18.849], [-5.598, 7.709, 19.011], [-0.323, 6.346, 18.964], [0.958, 1.167, 18.82], [-3.37, 5.494, 20.562], [1.86, 4.176, 20.36], [-8.657, 6.852, 20.462], [-6.021, 6.184, 21.217], [-0.732, 4.814, 21.179], [-11.241, 7.477, 21.12], [-4.077, 8.14, 21.226], [-2.7, 2.848, 21.171], [-9.282, 9.443, 21.122], [-6.7, 8.812, 21.921], [-5.333, 3.533, 21.938], [-0.093, 2.201, 21.866], [-4.493, 6.615, 23.462], [0.771, 5.262, 23.408], [-9.705, 7.881, 23.425], [-7.543, 5.741, 23.421], [-2.304, 4.415, 23.406], [2.954, 3.148, 23.381]]}, "structure_relaxed_in_r2scan": {"lattice_angstrom": [[3.921, 3.921, 0.0], [-11.762, 7.841, 0.0], [-4.17, 2.222, 40.508]], "species": ["Zr", "Zr", "Zr", "Ni", "Si", "Ni", "Ni", "Ni", "Ni", "Zr", "Zr", "Zr", "Si", "Si", "Ni", "Zr", "Zr", "Zr", "Si", "Si", "Zr", "Ni", "Ge", "Zr", "Ge", "Ge", "Ge", "Ge", "Si", "Si", "Si", "Si", "Si", "Ge", "Ge", "Ge", "Ge", "Ge", "Si", "Si", "Si", "Si", "Si", "Ge", "Ge", "Ge", "Ge", "Ge", "Si", "Si", "Si", "Si", "Si", "Ge", "Ge", "Ge", "Ge", "Ge", "Si", "Si", "Si", "Si", "Si", "Ge", "Ge", "Ge", "Ge", "Ge", "Si", "Si", "Si", "Si", "Si", "Ge", "Ge", "Ge", "Ge", "Ge", "Si", "Si", "Si", "Si", "Si", "Ge", "Ge", "Ge", "Ge", "Ge", "Si", "Si", "Si", "Si", "Si", "Ge", "Ge", "Ge", "Ge", "Ge", "Si", "Si", "Si", "Si", "Si", "Ge", "Ge", "Zr", "Ge", "Zr", "Si", "Ge", "Zr", "Ni", "Ge", "Ge", "Si", "Zr", "Zr", "Zr", "Si", "Si", "Si", "Zr", "Zr", "Zr", "Ni", "Ni", "Ni", "Ni", "Ni", "Ni", "Zr", "Zr", "Zr", "Zr", "Zr", "Zr", "Zr", "Zr", "Zr", "Zr", "Zr", "Zr", "Ni", "Ni", "Ni", "Ni", "Ni", "Ni", "Zr", "Zr", "Zr", "Zr", "Zr", "Zr", "Zr", "Zr", "Zr"], "cartesian_positions_angstrom": [[-1.273, 1.373, -15.708], [-7.697, 7.738, -15.664], [-2.503, 6.514, -15.669], [-8.342, 10.302, -15.009], [-4.99, 7.341, -14.984], [-10.22, 8.497, -15.028], [-1.845, 3.896, -14.792], [0.103, 5.826, -14.69], [-7.179, 5.039, -14.53], [-4.481, 4.501, -14.28], [0.85, 3.193, -14.248], [-5.715, 9.738, -13.686], [-0.062, 0.167, -13.52], [-6.716, 7.046, -13.279], [-4.267, 6.949, -12.857], [-8.716, 8.966, -12.701], [-1.707, 5.485, -12.632], [-2.049, 2.085, -12.561], [-3.96, 3.87, -11.722], [0.186, 3.695, -11.699], [-6.582, 4.864, -11.703], [-10.876, 7.41, -11.607], [-8.635, 6.655, -11.048], [-6.035, 8.029, -10.833], [-3.844, 6.165, -10.615], [0.092, 1.523, -10.479], [0.051, 5.72, -10.298], [-8.065, 9.905, -10.186], [-5.892, 5.829, -9.162], [-1.982, 5.89, -9.062], [-1.857, 1.878, -9.038], [-6.016, 10.008, -8.995], [1.793, 1.975, -8.869], [-5.845, 7.847, -7.729], [-5.836, 3.934, -7.661], [-1.96, 3.895, -7.697], [1.912, 3.941, -7.554], [-9.81, 7.898, -7.495], [-0.034, -0.007, -6.194], [-3.904, 7.845, -6.285], [-7.784, 7.844, -6.251], [-0.048, 3.936, -6.224], [-3.893, 3.912, -6.254], [0.0, 1.96, -4.852], [-7.841, 5.881, -4.852], [-7.841, 9.802, -4.852], [0.0, 5.881, -4.852], [-3.921, 5.881, -4.852], [-5.881, 9.802, -3.465], [-1.96, 5.881, -3.465], [-5.881, 5.881, -3.465], [1.96, 1.96, -3.465], [-1.96, 1.96, -3.465], [-9.802, 7.841, -2.079], [-5.881, 3.921, -2.079], [-5.881, 7.841, -2.079], [1.96, 3.921, -2.079], [-1.96, 3.921, -2.079], [-3.921, 7.841, -0.693], [0.0, 3.921, -0.693], [-3.921, 3.921, -0.693], [-7.841, 7.841, -0.693], [0.0, 0.0, -0.693], [-7.841, 5.881, 0.693], [0.0, 5.881, 0.693], [-3.921, 5.881, 0.693], [-7.841, 9.802, 0.693], [0.0, 1.96, 0.693], [-1.96, 5.881, 2.079], [1.96, 1.96, 2.079], [-1.96, 1.96, 2.079], [-5.881, 5.881, 2.079], [-5.881, 9.802, 2.079], [-5.881, 3.921, 3.465], [1.96, 3.921, 3.465], [-1.96, 3.921, 3.465], [-5.881, 7.841, 3.465], [-9.802, 7.841, 3.465], [0.0, 3.921, 4.852], [-7.841, 7.841, 4.852], [0.0, 0.0, 4.852], [-3.921, 3.921, 4.852], [-3.921, 7.841, 4.852], [0.005, 5.877, 6.187], [-7.774, 9.81, 6.23], [-0.018, 1.957, 6.285], [-3.894, 5.878, 6.29], [-7.874, 5.873, 6.222], [-9.724, 9.797, 7.573], [-5.943, 5.887, 7.595], [-1.852, 5.822, 7.655], [-2.054, 1.992, 7.66], [-5.853, 9.78, 7.706], [-1.888, 7.831, 8.931], [1.842, 3.897, 8.958], [-9.661, 7.883, 9.029], [-5.94, 7.792, 9.092], [-1.992, 3.899, 9.184], [-0.026, 0.554, 9.991], [-3.876, 7.134, 10.1], [-4.037, 4.731, 10.402], [0.158, 2.941, 10.435], [-7.788, 8.004, 10.686], [-7.994, 10.231, 11.557], [-0.275, 6.155, 11.674], [-1.892, 3.891, 12.15], [-3.42, 8.027, 12.22], [-10.346, 8.699, 12.178], [0.733, 3.441, 12.767], [-1.295, 1.357, 12.834], [-4.643, 4.814, 13.132], [-7.964, 7.937, 13.03], [-5.639, 7.429, 13.364], [-6.175, 10.073, 13.34], [-2.127, 6.337, 13.448], [2.974, 3.006, 14.242], [0.379, 5.57, 14.443], [-7.618, 5.668, 14.511], [-9.54, 8.083, 14.902], [-2.41, 4.325, 14.988], [-4.515, 6.533, 15.377], [-0.164, 2.319, 15.271], [-6.729, 8.747, 15.75], [-5.419, 3.695, 16.088], [-11.257, 7.565, 16.496], [-0.848, 4.808, 16.652], [-9.322, 9.565, 16.599], [-2.768, 2.875, 16.721], [-4.047, 8.189, 16.808], [-6.17, 6.128, 16.865], [1.81, 4.235, 17.214], [-8.71, 6.857, 17.414], [-3.322, 5.453, 17.692], [-6.451, 4.587, 19.053], [-1.182, 3.264, 18.897], [-7.791, 9.919, 18.804], [-5.626, 7.715, 18.922], [-0.342, 6.324, 18.957], [0.944, 1.177, 18.793], [-3.404, 5.508, 20.521], [1.855, 4.182, 20.324], [-8.644, 6.86, 20.406], [-6.032, 6.191, 21.173], [-0.763, 4.817, 21.156], [-11.218, 7.489, 21.065], [-4.095, 8.162, 21.176], [-2.721, 2.857, 21.157], [-9.273, 9.447, 21.076], [-6.682, 8.811, 21.859], [-5.37, 3.557, 21.918], [-0.093, 2.209, 21.841], [-4.504, 6.642, 23.454], [0.75, 5.277, 23.35], [-9.685, 7.878, 23.349], [-7.565, 5.764, 23.374], [-2.332, 4.451, 23.346], [2.963, 3.17, 23.303]]}}, {"contact_face": "(110)", "contact_strains_percent": [5.2, 1.5], "area_angstrom2": 76.9, "formula": "Ge45Ni19Si39Zr43", "electron_barrier_eV": 0.36, "hole_barrier_eV": 0.67, "interface_energy_J_per_m2": -0.68, "rough_electron_barriers_at_the_semiconductors_upper_and_lower_faces_from_the_field_in_its_middle_eV": [0.51, 0.22], "depth_of_the_deepest_atom_whose_bonding_differs_from_the_bulks_angstrom": 4.3, "k_mesh": [6, 2, 1], "largest_force_eV_per_angstrom": 0.063, "relaxation_settled": true, "thickest_mixed_layer_angstrom": 3.8, "contact_atoms": 62, "contact_atoms_over_3.6_angstrom_from_the_semiconductors": 29, "structure_from_the_learned_potential": {"lattice_angstrom": [[3.921, 3.921, 0.0], [-11.762, 7.841, 0.0], [-0.217, 1.243, 37.615]], "species": ["Zr", "Zr", "Zr", "Ni", "Ni", "Ni", "Ni", "Ni", "Ni", "Zr", "Zr", "Zr", "Ge", "Ge", "Ge", "Zr", "Zr", "Zr", "Ge", "Si", "Ge", "Zr", "Si", "Zr", "Si", "Si", "Zr", "Ge", "Ge", "Ge", "Ge", "Ge", "Si", "Si", "Si", "Si", "Si", "Ge", "Ge", "Ge", "Ge", "Ge", "Si", "Si", "Si", "Si", "Si", "Ge", "Ge", "Ge", "Ge", "Ge", "Si", "Si", "Si", "Si", "Si", "Ge", "Ge", "Ge", "Ge", "Ge", "Si", "Si", "Si", "Si", "Si", "Ge", "Ge", "Ge", "Ge", "Ge", "Si", "Si", "Si", "Si", "Si", "Ge", "Ge", "Ge", "Ge", "Ge", "Si", "Si", "Si", "Si", "Si", "Ge", "Ge", "Ge", "Ge", "Ge", "Si", "Zr", "Si", "Si", "Zr", "Si", "Zr", "Ni", "Ge", "Zr", "Ge", "Ge", "Zr", "Zr", "Zr", "Ge", "Si", "Ge", "Zr", "Zr", "Zr", "Ni", "Ni", "Ni", "Ni", "Ni", "Ni", "Zr", "Zr", "Zr", "Zr", "Zr", "Zr", "Zr", "Zr", "Zr", "Zr", "Zr", "Zr", "Ni", "Ni", "Ni", "Ni", "Ni", "Ni", "Zr", "Zr", "Zr", "Zr", "Zr", "Zr", "Zr", "Zr", "Zr"], "cartesian_positions_angstrom": [[-2.908, 7.002, -14.266], [-8.063, 8.189, -14.004], [-1.493, 1.694, -14.022], [-2.103, 4.291, -13.499], [3.017, 3.063, -13.328], [-4.868, 5.015, -13.321], [-7.507, 5.709, -13.247], [-6.091, 10.204, -13.196], [0.452, 3.69, -13.273], [-0.234, 6.383, -12.736], [-10.683, 8.893, -12.501], [-5.41, 7.512, -12.214], [-3.079, 5.614, -11.842], [-6.465, 4.359, -11.67], [-7.824, 9.628, -11.583], [-1.212, 3.425, -11.129], [2.154, 3.952, -10.948], [-8.689, 6.845, -10.763], [0.278, 5.715, -10.179], [-6.376, 8.529, -9.944], [0.687, 1.528, -9.827], [-4.338, 4.404, -9.767], [-6.32, 6.142, -9.516], [-3.858, 7.641, -9.302], [-1.944, 5.758, -9.16], [-1.574, 1.971, -8.763], [-8.238, 9.786, -8.676], [-9.92, 7.696, -8.004], [1.939, 3.869, -7.643], [-1.893, 3.988, -7.538], [-6.065, 7.77, -7.586], [-5.831, 3.848, -7.478], [0.058, -0.018, -6.306], [-3.984, 7.849, -6.267], [-8.044, 7.844, -6.302], [0.058, 3.928, -6.206], [-3.878, 3.918, -6.2], [0.0, 1.96, -4.852], [-7.841, 5.881, -4.852], [-7.841, 9.802, -4.852], [0.0, 5.881, -4.852], [-3.921, 5.881, -4.852], [-5.881, 9.802, -3.465], [-1.96, 5.881, -3.465], [-5.881, 5.881, -3.465], [1.96, 1.96, -3.465], [-1.96, 1.96, -3.465], [-9.802, 7.841, -2.079], [-5.881, 3.921, -2.079], [-5.881, 7.841, -2.079], [1.96, 3.921, -2.079], [-1.96, 3.921, -2.079], [-3.921, 7.841, -0.693], [0.0, 3.921, -0.693], [-3.921, 3.921, -0.693], [-7.841, 7.841, -0.693], [0.0, 0.0, -0.693], [-7.841, 5.881, 0.693], [0.0, 5.881, 0.693], [-3.921, 5.881, 0.693], [-7.841, 9.802, 0.693], [0.0, 1.96, 0.693], [-1.96, 5.881, 2.079], [1.96, 1.96, 2.079], [-1.96, 1.96, 2.079], [-5.881, 5.881, 2.079], [-5.881, 9.802, 2.079], [-5.881, 3.921, 3.465], [1.96, 3.921, 3.465], [-1.96, 3.921, 3.465], [-5.881, 7.841, 3.465], [-9.802, 7.841, 3.465], [0.0, 3.921, 4.852], [-7.841, 7.841, 4.852], [0.0, 0.0, 4.852], [-3.921, 3.921, 4.852], [-3.921, 7.841, 4.852], [0.004, 5.889, 6.261], [-7.751, 9.794, 6.244], [0.066, 1.955, 6.247], [-3.915, 5.891, 6.177], [-7.897, 5.871, 6.289], [-5.859, 5.939, 7.537], [-2.014, 5.835, 7.6], [-9.693, 9.766, 7.632], [-1.905, 2.102, 7.645], [-5.918, 9.741, 7.833], [-2.023, 7.873, 8.783], [1.864, 4.022, 8.836], [-9.446, 7.91, 9.176], [-2.09, 3.996, 9.177], [-6.14, 7.592, 9.259], [-4.012, 8.532, 9.995], [0.254, 2.147, 10.049], [-4.216, 3.428, 10.397], [-0.37, 4.837, 10.796], [-6.623, 9.976, 10.82], [2.831, 3.737, 10.992], [-7.709, 6.895, 11.54], [-2.49, 4.245, 11.674], [-9.293, 9.284, 11.715], [-4.525, 6.4, 11.744], [-6.418, 4.377, 11.843], [-1.687, 2.049, 12.051], [-0.842, 6.38, 12.974], [0.874, 3.623, 13.032], [0.326, 0.491, 13.248], [-5.566, 10.118, 13.573], [-6.045, 7.642, 13.66], [-3.523, 4.922, 13.746], [-8.34, 9.314, 14.362], [-3.167, 8.24, 14.463], [-1.818, 2.838, 14.624], [-7.683, 6.855, 15.151], [-4.991, 6.263, 15.172], [0.167, 4.904, 15.281], [2.715, 4.095, 15.318], [-10.301, 7.48, 15.415], [-2.227, 5.728, 15.438], [0.825, 2.245, 16.064], [-4.357, 3.664, 16.118], [-5.732, 8.825, 16.172], [-8.732, 7.982, 17.584], [-3.517, 6.739, 17.53], [1.705, 5.383, 17.592], [-6.549, 5.803, 17.484], [-1.32, 4.439, 17.598], [-7.872, 10.969, 17.586], [-5.719, 8.861, 19.115], [-4.356, 3.64, 19.076], [0.855, 2.3, 19.105], [-7.661, 6.902, 19.82], [-2.404, 5.595, 19.778], [2.812, 4.274, 19.837], [-10.265, 7.546, 19.831], [-5.044, 6.272, 19.765], [0.218, 4.917, 19.818], [-8.313, 9.502, 20.576], [-3.069, 8.247, 20.447], [-1.754, 2.96, 20.541], [0.439, 0.82, 22.082], [-6.155, 7.379, 22.091], [-0.877, 6.077, 21.984], [-9.186, 6.442, 22.125], [-3.966, 5.164, 21.952], [1.309, 3.791, 22.09]]}, "structure_relaxed_in_r2scan": {"lattice_angstrom": [[3.921, 3.921, 0.0], [-11.762, 7.841, 0.0], [-0.22, 1.275, 37.492]], "species": ["Zr", "Zr", "Zr", "Ni", "Ni", "Ni", "Ni", "Ni", "Ni", "Zr", "Zr", "Zr", "Ge", "Ge", "Ge", "Zr", "Zr", "Zr", "Ge", "Si", "Ge", "Zr", "Si", "Zr", "Si", "Si", "Zr", "Ge", "Ge", "Ge", "Ge", "Ge", "Si", "Si", "Si", "Si", "Si", "Ge", "Ge", "Ge", "Ge", "Ge", "Si", "Si", "Si", "Si", "Si", "Ge", "Ge", "Ge", "Ge", "Ge", "Si", "Si", "Si", "Si", "Si", "Ge", "Ge", "Ge", "Ge", "Ge", "Si", "Si", "Si", "Si", "Si", "Ge", "Ge", "Ge", "Ge", "Ge", "Si", "Si", "Si", "Si", "Si", "Ge", "Ge", "Ge", "Ge", "Ge", "Si", "Si", "Si", "Si", "Si", "Ge", "Ge", "Ge", "Ge", "Ge", "Si", "Zr", "Si", "Si", "Zr", "Si", "Zr", "Ni", "Ge", "Zr", "Ge", "Ge", "Zr", "Zr", "Zr", "Ge", "Si", "Ge", "Zr", "Zr", "Zr", "Ni", "Ni", "Ni", "Ni", "Ni", "Ni", "Zr", "Zr", "Zr", "Zr", "Zr", "Zr", "Zr", "Zr", "Zr", "Zr", "Zr", "Zr", "Ni", "Ni", "Ni", "Ni", "Ni", "Ni", "Zr", "Zr", "Zr", "Zr", "Zr", "Zr", "Zr", "Zr", "Zr"], "cartesian_positions_angstrom": [[-2.905, 6.952, -14.278], [-8.062, 8.128, -13.99], [-1.476, 1.641, -14.013], [-2.117, 4.24, -13.514], [3.024, 3.005, -13.28], [-4.843, 4.966, -13.294], [-7.511, 5.653, -13.186], [-6.1, 10.135, -13.116], [0.442, 3.632, -13.268], [-0.254, 6.299, -12.766], [-10.698, 8.812, -12.455], [-5.369, 7.425, -12.168], [-3.055, 5.543, -11.826], [-6.439, 4.253, -11.677], [-7.88, 9.563, -11.525], [-1.228, 3.313, -11.148], [2.133, 3.917, -10.912], [-8.719, 6.864, -10.685], [0.19, 5.666, -10.2], [-6.37, 8.529, -9.936], [0.66, 1.468, -9.794], [-4.351, 4.381, -9.767], [-6.313, 6.136, -9.528], [-3.844, 7.694, -9.297], [-1.972, 5.837, -9.033], [-1.574, 1.947, -8.783], [-8.172, 9.772, -8.613], [-9.92, 7.676, -8.009], [1.959, 3.88, -7.653], [-1.887, 3.968, -7.564], [-6.05, 7.685, -7.582], [-5.828, 3.891, -7.438], [0.07, 0.003, -6.291], [-3.968, 7.846, -6.25], [-8.005, 7.855, -6.279], [0.071, 3.926, -6.212], [-3.86, 3.922, -6.197], [0.0, 1.96, -4.852], [-7.841, 5.881, -4.852], [-7.841, 9.802, -4.852], [0.0, 5.881, -4.852], [-3.921, 5.881, -4.852], [-5.881, 9.802, -3.465], [-1.96, 5.881, -3.465], [-5.881, 5.881, -3.465], [1.96, 1.96, -3.465], [-1.96, 1.96, -3.465], [-9.802, 7.841, -2.079], [-5.881, 3.921, -2.079], [-5.881, 7.841, -2.079], [1.96, 3.921, -2.079], [-1.96, 3.921, -2.079], [-3.921, 7.841, -0.693], [0.0, 3.921, -0.693], [-3.921, 3.921, -0.693], [-7.841, 7.841, -0.693], [0.0, 0.0, -0.693], [-7.841, 5.881, 0.693], [0.0, 5.881, 0.693], [-3.921, 5.881, 0.693], [-7.841, 9.802, 0.693], [0.0, 1.96, 0.693], [-1.96, 5.881, 2.079], [1.96, 1.96, 2.079], [-1.96, 1.96, 2.079], [-5.881, 5.881, 2.079], [-5.881, 9.802, 2.079], [-5.881, 3.921, 3.465], [1.96, 3.921, 3.465], [-1.96, 3.921, 3.465], [-5.881, 7.841, 3.465], [-9.802, 7.841, 3.465], [0.0, 3.921, 4.852], [-7.841, 7.841, 4.852], [0.0, 0.0, 4.852], [-3.921, 3.921, 4.852], [-3.921, 7.841, 4.852], [-0.009, 5.888, 6.261], [-7.743, 9.796, 6.218], [0.046, 1.956, 6.263], [-3.914, 5.891, 6.18], [-7.884, 5.87, 6.283], [-5.851, 5.95, 7.547], [-2.019, 5.827, 7.612], [-9.67, 9.749, 7.594], [-1.937, 2.085, 7.657], [-5.906, 9.765, 7.783], [-2.024, 7.871, 8.778], [1.86, 3.988, 8.816], [-9.452, 7.889, 9.132], [-2.158, 3.989, 9.236], [-6.159, 7.654, 9.261], [-3.987, 8.555, 9.996], [0.269, 2.089, 10.006], [-4.353, 3.446, 10.494], [-0.482, 4.68, 10.901], [-6.642, 10.096, 10.861], [2.777, 3.763, 10.976], [-7.699, 6.9, 11.55], [-2.631, 4.187, 11.744], [-9.283, 9.294, 11.729], [-4.545, 6.35, 11.716], [-6.477, 4.316, 11.882], [-1.622, 2.071, 12.064], [-0.934, 6.263, 13.014], [0.875, 3.567, 13.043], [0.362, 0.479, 13.24], [-5.552, 10.078, 13.561], [-6.04, 7.591, 13.711], [-3.673, 4.856, 13.806], [-8.303, 9.324, 14.353], [-3.105, 8.287, 14.498], [-1.846, 2.856, 14.638], [-7.707, 6.859, 15.169], [-4.984, 6.273, 15.243], [0.136, 4.895, 15.291], [2.723, 4.11, 15.324], [-10.262, 7.491, 15.395], [-2.313, 5.713, 15.444], [0.849, 2.277, 16.051], [-4.39, 3.609, 16.216], [-5.736, 8.845, 16.197], [-8.733, 8.056, 17.558], [-3.54, 6.758, 17.557], [1.727, 5.396, 17.575], [-6.575, 5.827, 17.497], [-1.331, 4.468, 17.556], [-7.85, 11.044, 17.545], [-5.73, 8.9, 19.069], [-4.359, 3.65, 19.049], [0.853, 2.331, 19.061], [-7.688, 6.931, 19.76], [-2.402, 5.608, 19.748], [2.815, 4.297, 19.797], [-10.276, 7.586, 19.788], [-5.07, 6.294, 19.743], [0.224, 4.915, 19.766], [-8.298, 9.536, 20.539], [-3.094, 8.261, 20.409], [-1.754, 2.965, 20.492], [0.451, 0.845, 22.013], [-6.167, 7.402, 22.022], [-0.853, 6.07, 21.893], [-9.19, 6.479, 22.054], [-3.974, 5.163, 21.87], [1.318, 3.792, 22.04]]}}, {"contact_face": "(100)", "contact_strains_percent": [5.3, 0.4], "area_angstrom2": 107.6, "formula": "Ge56Ni24Si63Zr51", "electron_barrier_eV": 0.53, "hole_barrier_eV": 0.51, "interface_energy_J_per_m2": -0.37, "rough_electron_barriers_at_the_semiconductors_upper_and_lower_faces_from_the_field_in_its_middle_eV": [0.62, 0.44], "k_mesh": [4, 2, 1], "largest_force_eV_per_angstrom": 0.109, "relaxation_settled": true, "thickest_mixed_layer_angstrom": 2.2, "contact_atoms": 75, "contact_atoms_over_3.6_angstrom_from_the_semiconductors": 36, "structure_from_the_learned_potential": {"lattice_angstrom": [[3.921, 7.841, 0.0], [-11.762, 3.921, 0.0], [2.948, -4.15, 35.844]], "species": ["Zr", "Zr", "Zr", "Zr", "Zr", "Zr", "Zr", "Zr", "Zr", "Zr", "Zr", "Zr", "Ni", "Ni", "Ni", "Ni", "Ni", "Ni", "Zr", "Zr", "Zr", "Zr", "Si", "Zr", "Si", "Zr", "Si", "Si", "Si", "Si", "Si", "Ge", "Zr", "Ge", "Ge", "Ge", "Ge", "Ge", "Zr", "Ge", "Si", "Si", "Si", "Si", "Si", "Si", "Si", "Ge", "Ge", "Ge", "Ge", "Ge", "Ge", "Ge", "Si", "Si", "Si", "Si", "Si", "Si", "Si", "Ge", "Ge", "Ge", "Ge", "Ge", "Ge", "Ge", "Si", "Si", "Si", "Si", "Si", "Si", "Si", "Ge", "Ge", "Ge", "Ge", "Ge", "Ge", "Ge", "Si", "Si", "Si", "Si", "Si", "Si", "Si", "Ge", "Ge", "Ge", "Ge", "Ge", "Ge", "Ge", "Si", "Si", "Si", "Si", "Si", "Si", "Si", "Ge", "Ge", "Ge", "Ge", "Ge", "Ge", "Ge", "Si", "Si", "Si", "Si", "Si", "Si", "Si", "Ge", "Ge", "Ge", "Ge", "Ge", "Ge", "Ge", "Si", "Si", "Si", "Si", "Si", "Si", "Si", "Zr", "Ge", "Ge", "Ge", "Ge", "Ge", "Ge", "Ge", "Si", "Si", "Si", "Zr", "Si", "Si", "Zr", "Si", "Si", "Zr", "Zr", "Zr", "Zr", "Ni", "Ni", "Ni", "Ni", "Ni", "Ni", "Zr", "Zr", "Zr", "Zr", "Zr", "Zr", "Zr", "Zr", "Zr", "Zr", "Zr", "Zr", "Ni", "Ni", "Ni", "Ni", "Ni", "Ni", "Zr", "Zr", "Zr", "Zr", "Zr", "Zr", "Zr", "Zr", "Zr", "Zr", "Zr", "Zr", "Ni", "Ni", "Ni", "Ni", "Ni", "Ni"], "cartesian_positions_angstrom": [[3.107, 7.959, -16.082], [1.419, 2.861, -16.055], [-7.286, 5.359, -16.014], [-3.805, 1.553, -15.996], [-5.067, 8.12, -15.96], [-2.099, 6.696, -15.972], [0.758, 6.066, -15.17], [-9.67, 3.469, -15.098], [-2.725, 9.972, -15.017], [-1.449, 3.404, -15.027], [-7.965, 8.54, -15.006], [-4.405, 4.893, -15.02], [0.341, 1.515, -13.926], [-8.834, 6.064, -13.855], [-6.249, 6.793, -13.771], [-2.307, 0.825, -13.772], [-0.966, 8.022, -13.72], [-3.574, 7.487, -13.652], [3.473, 6.896, -13.011], [1.105, 3.907, -12.818], [-7.069, 4.263, -12.705], [-4.053, 2.766, -12.73], [0.704, 6.785, -12.655], [-1.864, 5.46, -12.677], [-9.796, 4.324, -12.578], [-5.421, 9.212, -12.632], [-4.642, 5.832, -12.482], [-2.612, 9.262, -12.448], [-1.321, 2.476, -12.459], [-7.872, 7.688, -12.303], [-0.989, 7.877, -11.306], [0.406, 1.481, -10.995], [1.813, 8.151, -10.631], [-7.811, 9.743, -10.555], [0.252, 5.339, -10.518], [-7.738, 5.84, -10.54], [-7.756, 2.63, -10.5], [-3.843, 4.714, -10.482], [-3.547, 7.538, -10.388], [-4.06, 2.187, -10.042], [-1.795, 5.785, -9.255], [-5.816, 9.79, -9.203], [-5.747, 5.854, -9.154], [-9.736, 5.863, -9.195], [2.08, 5.786, -9.047], [-6.068, 2.015, -8.865], [-1.91, 2.046, -8.809], [-5.778, 7.836, -7.718], [-9.797, 3.924, -7.738], [-2.004, 7.784, -7.66], [-9.785, 7.751, -7.66], [1.957, 7.781, -7.581], [-1.937, 4.032, -7.566], [-5.935, 4.014, -7.556], [0.038, -0.011, -6.267], [0.04, 3.929, -6.228], [-7.902, 3.941, -6.236], [-7.794, 7.83, -6.296], [-0.034, 7.826, -6.264], [-3.937, 3.937, -6.232], [-3.912, 7.832, -6.228], [0.0, 1.96, -4.852], [0.0, 5.881, -4.852], [-7.841, 5.881, -4.852], [-7.841, 9.802, -4.852], [-3.921, 1.96, -4.852], [-3.921, 5.881, -4.852], [-3.921, 9.802, -4.852], [-5.881, 9.802, -3.465], [-9.802, 5.881, -3.465], [-5.881, 1.96, -3.465], [-5.881, 5.881, -3.465], [1.96, 5.881, -3.465], [-1.96, 1.96, -3.465], [-1.96, 5.881, -3.465], [-9.802, 3.921, -2.079], [1.96, 3.921, -2.079], [-5.881, 3.921, -2.079], [-5.881, 7.841, -2.079], [1.96, 7.841, -2.079], [-1.96, 3.921, -2.079], [-1.96, 7.841, -2.079], [-3.921, 7.841, -0.693], [-7.841, 3.921, -0.693], [0.0, 7.841, -0.693], [-3.921, 3.921, -0.693], [-7.841, 7.841, -0.693], [0.0, 0.0, -0.693], [0.0, 3.921, -0.693], [-3.921, 9.802, 0.693], [-7.841, 5.881, 0.693], [-3.921, 1.96, 0.693], [-3.921, 5.881, 0.693], [-7.841, 9.802, 0.693], [0.0, 1.96, 0.693], [0.0, 5.881, 0.693], [-1.96, 5.881, 2.079], [-5.881, 1.96, 2.079], [1.96, 5.881, 2.079], [-1.96, 1.96, 2.079], [-5.881, 5.881, 2.079], [-5.881, 9.802, 2.079], [-9.802, 5.881, 2.079], [-1.96, 7.841, 3.465], [-5.881, 3.921, 3.465], [1.96, 7.841, 3.465], [-1.96, 3.921, 3.465], [-5.881, 7.841, 3.465], [-9.802, 3.921, 3.465], [1.96, 3.921, 3.465], [0.0, 3.921, 4.852], [0.0, 7.841, 4.852], [-7.841, 7.841, 4.852], [0.0, 0.0, 4.852], [-3.921, 3.921, 4.852], [-3.921, 7.841, 4.852], [-7.841, 3.921, 4.852], [-0.007, 5.901, 6.176], [-3.828, 1.958, 6.306], [-7.791, 9.836, 6.253], [-0.047, 1.924, 6.248], [-3.918, 5.88, 6.255], [-4.01, 9.802, 6.308], [-7.838, 5.859, 6.173], [-1.957, 9.8, 7.557], [-9.796, 5.83, 7.547], [1.951, 5.919, 7.549], [-5.935, 5.877, 7.628], [-1.91, 5.878, 7.638], [-5.981, 9.817, 7.9], [-1.858, 1.927, 7.897], [-11.769, 3.911, 8.869], [1.95, 3.913, 8.823], [-6.779, 7.731, 8.906], [-1.068, 4.013, 8.909], [-5.851, 3.903, 8.957], [-2.003, 7.858, 8.954], [1.25, 7.079, 9.604], [-9.099, 4.673, 9.602], [-3.929, 5.85, 9.755], [-8.706, 10.011, 10.918], [0.854, 1.736, 10.917], [-6.014, 9.922, 10.859], [-0.41, 8.352, 10.903], [-7.446, 3.378, 10.898], [-1.838, 1.813, 10.877], [-2.254, 4.698, 11.021], [-5.595, 7.031, 11.013], [-8.375, 7.061, 11.165], [0.526, 4.688, 11.172], [-4.713, 3.388, 11.365], [-3.141, 8.34, 11.362], [1.284, 7.183, 12.212], [-9.132, 4.556, 12.2], [-7.848, 11.754, 12.166], [-3.925, 5.863, 12.238], [-6.546, 5.221, 12.25], [-1.311, 6.513, 12.258], [-8.736, 9.194, 13.475], [0.883, 2.552, 13.478], [-0.486, 9.01, 13.537], [-7.366, 2.73, 13.528], [-2.159, 3.924, 13.558], [-5.694, 7.816, 13.546], [-1.495, 0.691, 14.377], [-6.357, 11.057, 14.368], [-8.044, 5.936, 14.434], [0.192, 5.805, 14.458], [-5.014, 4.51, 14.514], [-2.838, 7.216, 14.511], [-3.255, 2.578, 15.578], [-9.818, 7.835, 15.565], [-4.588, 9.16, 15.558], [-5.882, 1.944, 15.613], [-0.648, 3.243, 15.586], [-7.212, 8.5, 15.567], [-0.172, 7.913, 16.631], [-10.671, 5.301, 16.596], [-5.436, 6.624, 16.627], [-2.414, 5.114, 16.655], [2.805, 6.443, 16.602], [-7.657, 3.83, 16.603], [-4.762, 3.327, 17.685], [0.458, 4.652, 17.69], [-6.097, 9.876, 17.641], [-3.065, 8.362, 17.643], [-1.746, 1.861, 17.692], [-8.316, 7.08, 17.631], [-6.518, 5.174, 18.668], [-1.278, 6.51, 18.706], [-11.765, 3.894, 18.702], [-9.186, 4.525, 18.682], [-3.925, 5.828, 18.73], [1.333, 7.174, 18.737]]}, "structure_relaxed_in_r2scan": {"lattice_angstrom": [[3.921, 7.841, 0.0], [-11.762, 3.921, 0.0], [2.954, -4.119, 35.758]], "species": ["Zr", "Zr", "Zr", "Zr", "Zr", "Zr", "Zr", "Zr", "Zr", "Zr", "Zr", "Zr", "Ni", "Ni", "Ni", "Ni", "Ni", "Ni", "Zr", "Zr", "Zr", "Zr", "Si", "Zr", "Si", "Zr", "Si", "Si", "Si", "Si", "Si", "Ge", "Zr", "Ge", "Ge", "Ge", "Ge", "Ge", "Zr", "Ge", "Si", "Si", "Si", "Si", "Si", "Si", "Si", "Ge", "Ge", "Ge", "Ge", "Ge", "Ge", "Ge", "Si", "Si", "Si", "Si", "Si", "Si", "Si", "Ge", "Ge", "Ge", "Ge", "Ge", "Ge", "Ge", "Si", "Si", "Si", "Si", "Si", "Si", "Si", "Ge", "Ge", "Ge", "Ge", "Ge", "Ge", "Ge", "Si", "Si", "Si", "Si", "Si", "Si", "Si", "Ge", "Ge", "Ge", "Ge", "Ge", "Ge", "Ge", "Si", "Si", "Si", "Si", "Si", "Si", "Si", "Ge", "Ge", "Ge", "Ge", "Ge", "Ge", "Ge", "Si", "Si", "Si", "Si", "Si", "Si", "Si", "Ge", "Ge", "Ge", "Ge", "Ge", "Ge", "Ge", "Si", "Si", "Si", "Si", "Si", "Si", "Si", "Zr", "Ge", "Ge", "Ge", "Ge", "Ge", "Ge", "Ge", "Si", "Si", "Si", "Zr", "Si", "Si", "Zr", "Si", "Si", "Zr", "Zr", "Zr", "Zr", "Ni", "Ni", "Ni", "Ni", "Ni", "Ni", "Zr", "Zr", "Zr", "Zr", "Zr", "Zr", "Zr", "Zr", "Zr", "Zr", "Zr", "Zr", "Ni", "Ni", "Ni", "Ni", "Ni", "Ni", "Zr", "Zr", "Zr", "Zr", "Zr", "Zr", "Zr", "Zr", "Zr", "Zr", "Zr", "Zr", "Ni", "Ni", "Ni", "Ni", "Ni", "Ni"], "cartesian_positions_angstrom": [[3.076, 7.962, -16.068], [1.41, 2.809, -16.085], [-7.311, 5.386, -16.001], [-3.81, 1.502, -15.984], [-5.056, 8.063, -15.944], [-2.12, 6.738, -15.955], [0.707, 6.034, -15.158], [-9.684, 3.465, -15.087], [-2.739, 9.991, -15.009], [-1.474, 3.403, -15.03], [-7.98, 8.525, -15.039], [-4.405, 4.901, -15.002], [0.323, 1.492, -13.972], [-8.843, 6.07, -13.859], [-6.26, 6.829, -13.736], [-2.322, 0.823, -13.752], [-0.957, 8.02, -13.707], [-3.572, 7.501, -13.642], [3.442, 6.914, -13.005], [1.108, 3.866, -12.855], [-7.111, 4.267, -12.734], [-4.044, 2.837, -12.728], [0.682, 6.742, -12.637], [-1.871, 5.466, -12.713], [-9.822, 4.373, -12.554], [-5.379, 9.246, -12.617], [-4.638, 5.844, -12.463], [-2.586, 9.279, -12.444], [-1.309, 2.446, -12.468], [-7.891, 7.804, -12.323], [-1.0, 7.889, -11.28], [0.364, 1.456, -10.942], [1.767, 8.113, -10.596], [-7.799, 9.773, -10.534], [0.266, 5.248, -10.523], [-7.714, 5.891, -10.572], [-7.766, 2.69, -10.474], [-3.827, 4.808, -10.393], [-3.51, 7.651, -10.391], [-4.041, 2.198, -10.052], [-1.761, 5.796, -9.275], [-5.812, 9.833, -9.173], [-5.782, 5.823, -9.112], [-9.718, 5.868, -9.194], [2.066, 5.768, -9.017], [-6.046, 2.011, -8.886], [-1.901, 2.06, -8.799], [-5.763, 7.841, -7.726], [-9.804, 3.937, -7.707], [-1.996, 7.766, -7.662], [-9.783, 7.741, -7.647], [1.95, 7.802, -7.581], [-1.927, 4.055, -7.562], [-5.936, 3.989, -7.534], [0.026, -0.002, -6.256], [0.042, 3.927, -6.219], [-7.905, 3.938, -6.219], [-7.785, 7.823, -6.296], [-0.023, 7.823, -6.257], [-3.927, 3.933, -6.223], [-3.906, 7.825, -6.226], [0.0, 1.96, -4.852], [0.0, 5.881, -4.852], [-7.841, 5.881, -4.852], [-7.841, 9.802, -4.852], [-3.921, 1.96, -4.852], [-3.921, 5.881, -4.852], [-3.921, 9.802, -4.852], [-5.881, 9.802, -3.465], [-9.802, 5.881, -3.465], [-5.881, 1.96, -3.465], [-5.881, 5.881, -3.465], [1.96, 5.881, -3.465], [-1.96, 1.96, -3.465], [-1.96, 5.881, -3.465], [-9.802, 3.921, -2.079], [1.96, 3.921, -2.079], [-5.881, 3.921, -2.079], [-5.881, 7.841, -2.079], [1.96, 7.841, -2.079], [-1.96, 3.921, -2.079], [-1.96, 7.841, -2.079], [-3.921, 7.841, -0.693], [-7.841, 3.921, -0.693], [0.0, 7.841, -0.693], [-3.921, 3.921, -0.693], [-7.841, 7.841, -0.693], [0.0, 0.0, -0.693], [0.0, 3.921, -0.693], [-3.921, 9.802, 0.693], [-7.841, 5.881, 0.693], [-3.921, 1.96, 0.693], [-3.921, 5.881, 0.693], [-7.841, 9.802, 0.693], [0.0, 1.96, 0.693], [0.0, 5.881, 0.693], [-1.96, 5.881, 2.079], [-5.881, 1.96, 2.079], [1.96, 5.881, 2.079], [-1.96, 1.96, 2.079], [-5.881, 5.881, 2.079], [-5.881, 9.802, 2.079], [-9.802, 5.881, 2.079], [-1.96, 7.841, 3.465], [-5.881, 3.921, 3.465], [1.96, 7.841, 3.465], [-1.96, 3.921, 3.465], [-5.881, 7.841, 3.465], [-9.802, 3.921, 3.465], [1.96, 3.921, 3.465], [0.0, 3.921, 4.852], [0.0, 7.841, 4.852], [-7.841, 7.841, 4.852], [0.0, 0.0, 4.852], [-3.921, 3.921, 4.852], [-3.921, 7.841, 4.852], [-7.841, 3.921, 4.852], [-0.026, 5.899, 6.17], [-3.818, 1.961, 6.303], [-7.798, 9.84, 6.267], [-0.041, 1.921, 6.269], [-3.921, 5.882, 6.249], [-4.008, 9.803, 6.31], [-7.826, 5.862, 6.166], [-1.945, 9.805, 7.56], [-9.744, 5.835, 7.57], [1.901, 5.922, 7.562], [-5.935, 5.874, 7.624], [-1.918, 5.893, 7.638], [-5.974, 9.802, 7.885], [-1.863, 1.953, 7.886], [-11.772, 3.911, 8.868], [1.956, 3.92, 8.816], [-6.78, 7.721, 8.915], [-1.071, 4.036, 8.919], [-5.825, 3.906, 8.967], [-2.023, 7.872, 8.964], [1.299, 7.13, 9.601], [-9.156, 4.608, 9.596], [-3.95, 5.809, 9.752], [-8.701, 10.025, 10.94], [0.85, 1.722, 10.935], [-6.019, 9.902, 10.842], [-0.397, 8.369, 10.878], [-7.452, 3.358, 10.863], [-1.829, 1.827, 10.86], [-2.266, 4.713, 11.045], [-5.587, 7.015, 11.026], [-8.371, 7.049, 11.188], [0.519, 4.7, 11.189], [-4.735, 3.399, 11.432], [-3.117, 8.316, 11.414], [1.269, 7.18, 12.208], [-9.117, 4.559, 12.19], [-7.845, 11.753, 12.173], [-3.932, 5.863, 12.294], [-6.553, 5.236, 12.234], [-1.3, 6.5, 12.246], [-8.742, 9.176, 13.486], [0.882, 2.567, 13.482], [-0.469, 8.983, 13.525], [-7.375, 2.751, 13.507], [-2.169, 3.916, 13.578], [-5.684, 7.814, 13.558], [-1.481, 0.648, 14.402], [-6.37, 11.099, 14.378], [-8.023, 5.92, 14.456], [0.17, 5.819, 14.488], [-5.013, 4.538, 14.54], [-2.833, 7.184, 14.532], [-3.26, 2.567, 15.534], [-9.814, 7.829, 15.519], [-4.577, 9.161, 15.498], [-5.88, 1.943, 15.579], [-0.645, 3.247, 15.572], [-7.213, 8.495, 15.546], [-0.186, 7.897, 16.632], [-10.673, 5.296, 16.584], [-5.435, 6.609, 16.627], [-2.407, 5.118, 16.665], [2.81, 6.448, 16.599], [-7.649, 3.83, 16.594], [-4.765, 3.313, 17.629], [0.455, 4.646, 17.634], [-6.093, 9.856, 17.56], [-3.064, 8.38, 17.586], [-1.748, 1.874, 17.624], [-8.31, 7.098, 17.58], [-6.53, 5.176, 18.627], [-1.278, 6.519, 18.673], [-11.768, 3.895, 18.65], [-9.196, 4.527, 18.65], [-3.927, 5.832, 18.721], [1.342, 7.193, 18.737]]}}], "notes_on_the_results": {"notes": ["in all of its cells the two crystals have mixed, so the interface isn't abrupt: the barrier there is that of the mixed layer found, and not of the contact's own crystal and face, and the interface energy includes the heat of that reaction, as far as this thin cell and short search let it go", "the search could add or remove atoms at the chemical potentials given, as if from a reservoir, and the interface energy includes what that gained; had the two crystals been their only source, with pure elements left over, the same cells would give −0.55 J/m², or less if those elements reacted in turn"]}, "run_times": ["structure search with the learned potential PET-MAD, 4 runs (146 to 194 atoms): 459 to 591 s each on 16 vCPUs (AMD EPYC).", "r²SCAN relaxation in our DFT code, 3 runs (146 to 194 atoms): 227 to 497 s each on 16 vCPUs (AMD EPYC, Intel Xeon).", "r²SCAN single point in our DFT code (157 atoms): 837 s on 16 vCPUs (AMD EPYC).", "r²SCAN single point in our DFT code (146 atoms): 298 s on 16 vCPUs (Intel Xeon).", "r²SCAN single point in our DFT code (194 atoms): 138 s on 60 vCPUs (AMD EPYC)."]}